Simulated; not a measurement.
{"formula": "SiF4", "space_group": "I-43m", "property": "spin–orbit splittings at the band edges", "method": {"name": "r²SCAN with spin–orbit coupling", "program": "dft", "known_error": "In our tests on 11 semiconductors with no atom heavier than tellurium, r²SCAN's split-off energies were typically 5% under the measured ones (in Carrier and Wei, arXiv:cond-mat/0403409), while its gaps are usually too narrow, and its spin splittings have had only one test against measurement (Sakano et al., arXiv:1205.3005)."}, "notes": ["The bands, and so the gap, were made self-consistent with spin–orbit coupling, with no atom moved.", "The remaining notes are on the crystal's structure and ground state.", "In a crystal of molecules, the gap in r²SCAN+rVV10 was typically 35 to 45% narrower than by G₀W₀ in our tests."], "caution": "The crystal's structure or ground state is in some doubt; see the notes after the results.", "values": {"r²SCAN_gap_without_the_coupling_eV": 8.89, "r²SCAN_gap_with_the_coupling_eV": 8.88, "valence_top_at": "H", "conduction_bottom_at": "Γ", "valence_split_off_energy_eV": 0.033, "valence_spin_splitting_meV": 0, "conduction_spin_splitting_meV": 0, "conduction_spin_splitting_coefficient_α_eV_Å": "under 0.05"}, "structure": {"cell": {"a": 5.242}, "sites": [["Si", "2a", 0, 0, 0], ["F", "8c", 0.172, 0.172, 0.172]], "relaxed_in": "r²SCAN+rVV10", "starting_structure": "a measured one from the Crystallography Open Database"}, "ground_state": {"method": "r²SCAN+rVV10", "program": "dft", "energy_above_hull_meV_per_atom": 0, "magnetic_order": "none"}, "notes_on_the_results": {"notes": ["Without the coupling, the valence edge at H is a threefold level. With it, the edge there is fourfold, counting spins, and a twofold level lies 33 meV lower, which is the split-off energy.", "Without the coupling, the conduction edge isn't a threefold level that lies clear of the other bands, so it gets no split-off energy.", "Spins at the valence edge: the band's two branches lie within 1 meV of each other. At H the level is fourfold, or nearly, so no one linear coefficient describes it.", "Spins at the conduction edge: the band's two branches lie within 1 meV of each other. Near Γ they have no splitting that is linear in k, or one with a coefficient under 0.05 eV Å.", "The remaining notes are on the crystal's structure and ground state.", "Its volume ends 9% smaller than in the measured structure from which it began. The calculation leaves out thermal and zero-point expansion.", "Learned potentials relaxed some other structures of this formula and put them higher, and DFT didn't calculate them, so one may still be lower."]}, "run_times": {"this_property": ["r²SCAN single point, 2 runs (5 atoms): 4 s (5×5×5 k-mesh) and 5 s (8×8×8 k-mesh) on 4 vCPUs (Intel Xeon).", "r²SCAN single point with band energies, 2 runs (5 atoms, 5×5×5 k-mesh): 6 s (bands at 47 k-points) and 6 s (bands at 11 k-points) on 4 vCPUs (Intel Xeon).", "r²SCAN+SOC single point with band energies (5 atoms, 5×5×5 k-mesh, with a search for the band edges over many further k-points): 10 s on 4 vCPUs (AMD EPYC).", "Together these used 2.1 vCPU-minutes."]}}